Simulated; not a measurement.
{"formula": "RbZnAuSe2", "space_group": "Cmme", "property": "orbital make-up of the electronic states", "method": {"name": "r²SCAN+rVV10, with Löwdin's projections of the states", "program": "our DFT code", "known_error": "In our tests on 61 crystals, our DFT code and VASP agreed within 0.05 eV on a centre and 1 point on a share nine times in ten, but another choice of orbitals often changes a share by 10 to 60% of itself, and typically moves a centre by 0.1 eV, or by 0.3 for an early metal's d and 0.7 for a metal's p."}, "notes": ["Our DFT code projects the states on free atoms' orbitals, made orthogonal by Löwdin's method, and our own script averages over energy, so counts and shares are approximate.", "A shell's centre is the mean energy of the middle 80% of its filled states, over all its element's atoms, and its marks are the means around their 10% and 90% points. Its count includes its share of the bonds, so a formally empty shell has one too.", "In our tests against measurement (in arXiv:1505.05245 and arXiv:2007.11150), r²SCAN put the d states of Zn and Cd 1.6 to 3.2 eV too high.", "Energies are from the valence-band top, and states are counted down to −12 eV, or −17 for Rb 4p, Zn 3d and Se 4p. A shell may have gaps between its marks, so its centre is a mean and needn't be a level. Weight in a distant band can pull a mark far out, and the centre too.", "The shares of the highest filled and the lowest empty state are means over any states that are degenerate with them. Those within 0.3 eV can differ, since a flatter band nearby can outweigh that state.", "These states are calculated without spin–orbit coupling, which would split Au 5d, Rb 4p and Se 4p.", "The remaining notes are on the crystal's structure and ground state.", "The gap in r²SCAN+rVV10 is typically 20 to 30% too narrow, by our tests."], "caution": "Some of these results are doubtful; see the notes after them.", "structure": {"cell": {"a": 6.135, "b": 13.395, "c": 6.544}, "sites": [["Rb", "4g", 0, 0.25, 0.2673], ["Zn", "4a", 0.25, 0, 0], ["Au", "4d", 0, 0, 0.5], ["Se", "8m", 0, 0.1084, 0.7991]], "relaxed_in": "r²SCAN+rVV10", "starting_structure": "a calculated one, made by putting other elements into a structure from the Materials Project or the Crystallography Open Database and relaxing it with the learned potential PET-OMat"}, "values": {"filled_shells": {"Rb 4p": {"electrons_per_atom": 6.0, "centre_eV": -11.57, "lower_mark_eV": -11.7, "upper_mark_eV": -11.5}, "Zn 3d": {"electrons_per_atom": 10.0, "centre_eV": -6.89, "lower_mark_eV": -7.1, "upper_mark_eV": -6.5}, "Au 5d": {"electrons_per_atom": 9.6, "centre_eV": -3.44, "lower_mark_eV": -4.9, "upper_mark_eV": -1.8}, "Se 4p": {"electrons_per_atom": 5.0, "centre_eV": -2.81, "lower_mark_eV": -5.5, "upper_mark_eV": -1.0}}, "shares_within_0.3_eV_of_the_valence_band_top_percent": {"Au 5d": 47, "Se 4p": 33, "Zn 3d": 1, "the rest": 20}, "shares_within_0.3_eV_of_the_conduction_band_bottom_percent": {"Se 4p": 12, "Au 5d": 4, "the rest": 83}, "shares_of_the_highest_filled_state_percent": {"Au 5d": 51, "Se 4p": 28, "the rest": 21}, "shares_of_the_lowest_empty_state_percent": {"Se 4p": 14, "Au 5d": 12, "the rest": 74}}, "ground_state": {"method": "r²SCAN+rVV10", "program": "our DFT code", "energy_above_hull_meV_per_atom": 9, "magnetic_order": "none"}, "notes_on_the_results": {"notes": ["The highest energy at which Rb 4p holds most of the states is −11.43 eV, and the next band begins 4.15 eV above that.", "The rest of the states lies in shells that aren't named, such as most elements' outer s, or in no orbital, as between the atoms. At the conduction-band bottom it is so large that the named shells are a poor description. Most metals' empty p shells aren't projected on, so their neighbours' counts and shares take in part of that weight."]}, "run_times": {"this_property": ["Our DFT code, r²SCAN+rVV10 single point with density of states (10 atoms, 100 k-points, 900-point k-mesh for the density of states): 28 s on 16 vCPUs (Intel Xeon)."]}}